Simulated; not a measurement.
{"material": "amorphous SiO₂/largely crystalline HfO₂ with an oxide layer of 50% Ca and 50% Sn", "family": "dipole layers between amorphous silica and largely crystalline hafnia", "design": {"dopant": "Sn", "codopant": "Ca", "share": 50}, "added_cations_1e14_per_cm2": {"Ca": 3.63, "Sn": 3.63}, "method": "Learned potentials made this structure. NEP89 quenched the two films, and PET-MAD relaxed them, and then, with every mass set to 25 u, melted the middle of the stack at 5000 K, held it at 3200 K for 4.5 ps, cooled it to 1400 K in 9 ps and then to 100 K, and relaxed it. r²SCAN at 500 eV (PAW, Γ point, dipole correction) then relaxed it for up to 12 steps, towards 0.12 eV/Å. Atoms tagged 0 stayed where the potentials put them, and those tagged 2 moved as one body. The undoped stacks' and crystalline oxides' values were calculated beforehand in the DFT code, with the same PAW files. A threshold shift is the vacuum step of a blank, which is the same stack with a layer of HfO₂, less this stack's.", "check_against_measurements": "This method missed its check: for six elements, differences between mean shifts were 0.32 V off, where 0.25 was allowed and predicting no change gives 0.44. That supports a large change's direction, and not its size. The other quantities are unchecked. No measured shift was compared for Ca. No measured shift was compared for Sn.", "limits": "There is no silicon channel, gate metal or fixed charge, and the layer was put at the interface by hand. The potentials have no explicit long-range electrostatics. PET-MAD's energies favour large dipoles more than r²SCAN's do, so it probably exaggerates differences between layers. The slab's free faces can set its gap. The melt's height is fixed by an assumed volume for each oxide, which the added thickness mostly repeats.", "note": "This is one small glass. Its step scatters from glass to glass by 0.6 to 1.2 V, depending on the layer, so only the mean of many is a prediction. A state's shares are as the DFT code divides it among the atoms, and another division would give other shares.", "zero_of_the_shifts": "The blank only adds HfO₂ to HfO₂, which should shift nothing, yet its vacuum step lies 0.26 ± 0.05 V from that of the stack with no layer, for an unknown cause. So the zero of these shifts is unsure by about that much, and those from the blank were mostly more negative than the measured ones.", "threshold_shift_of_all_cells_V": {"mean": -0.522, "standard_error": 0.074, "cells": 123, "mean_from_the_stack_with_no_layer": -0.273}, "r2SCAN": {"vacuum_step_hafnia_less_silica_eV": -0.603, "slab_gap_eV": 2.741, "highest_filled_state_shares": {"O": 0.95, "Si": 0.01, "Hf": 0.0, "Ca": 0.02, "Sn": 0.03}, "lowest_empty_state_shares": {"O": 0.54, "Si": 0.02, "Hf": 0.06, "Ca": 0.03, "Sn": 0.35}, "threshold_shift_V": -1.226, "largest_force_left_eV_per_angstrom": 0.091, "dopants": {"Ca": {"effective_coordination_number": 4.43, "oxygen_bond_angstrom": 2.335, "share_of_its_oxygens_on_Si": 0.28, "share_of_its_oxygens_on_Hf": 0.83}, "Sn": {"effective_coordination_number": 4.71, "oxygen_bond_angstrom": 2.033, "share_of_its_oxygens_on_Si": 0.33, "share_of_its_oxygens_on_Hf": 0.61}}, "Si_O_Si_bridges": 42, "oxygens_on_one_Si": 12, "O_O_bonds": 0}, "structure_from_the_learned_potentials": {"cell_angstrom": [10.5, 10.5, 29.0], "elements": "O O Si O O Si O O O O Si Si O Si O O Si Si Si O Si O O O Si Si O O O O Si Si O O O O Si O O O O O Si O Si Si O Si O O O O Si O O O O O O O O Si O Si Si Si O O Si O O O O O Hf O O O O O O Hf Hf Hf Hf O Hf Hf O O O O O O O Hf O Hf O O O O O O Hf O Hf Hf O O Hf O Hf O O O O O Hf Hf Hf O O Hf O O O Hf O O O Hf Hf O O Hf O O O O Hf Hf O O O O O Ca O O O Ca Sn Sn O Sn O O Ca O Ca O O Sn", "tags": "10011100110111100111001010010100011010000001010000110001011001111111010121122121211112211111222221211221122211222122111111112222111221221211222211111111111111111111", "positions_angstrom": [[7.324, 4.647, 13.945], [4.109, 6.675, 7.407], [1.584, 4.051, 7.931], [8.884, 2.532, 15.371], [8.532, 6.021, 11.998], [2.07, 3.025, 10.66], [2.352, 7.379, 5.654], [8.678, 5.124, 7.548], [2.455, 10.096, 9.785], [8.871, 3.24, 9.633], [1.629, 8.667, 6.375], [7.825, 4.628, 12.378], [0.05, 7.008, 12.968], [1.318, 9.016, 9.509], [9.007, 0.958, 11.192], [1.655, 8.47, 8.001], [7.398, 9.168, 8.464], [1.321, 7.741, 12.318], [9.136, 9.915, 10.743], [3.219, 4.324, 14.558], [3.836, 0.393, 6.232], [2.869, 3.189, 7.463], [2.483, 6.699, 12.762], [0.127, 3.354, 7.766], [3.999, 6.784, 12.169], [7.943, 5.652, 6.184], [7.91, 9.407, 5.364], [9.103, 8.766, 11.855], [6.96, 10.434, 7.543], [1.314, 7.898, 10.694], [5.672, 6.67, 7.827], [6.789, 10.482, 5.923], [5.194, 10.15, 5.682], [5.064, 0.06, 10.084], [1.24, 9.234, 13.036], [5.534, 3.272, 6.589], [8.994, 7.377, 12.722], [0.074, 8.82, 5.887], [6.182, 8.06, 8.523], [6.534, 6.389, 6.496], [7.602, 4.289, 5.311], [2.514, 9.981, 5.98], [3.943, 3.288, 6.233], [2.862, 1.719, 14.08], [9.007, 8.393, 6.089], [0.579, 9.638, 14.461], [3.984, 0.674, 7.838], [2.973, 6.073, 6.401], [8.116, 2.613, 7.214], [3.692, 1.853, 5.478], [0.576, 2.409, 11.0], [1.803, 4.191, 9.559], [9.042, 3.619, 8.062], [3.614, 4.779, 5.579], [7.008, 1.477, 5.278], [6.436, 7.185, 10.857], [8.846, 6.849, 5.537], [2.545, 3.496, 12.137], [8.914, 3.384, 12.225], [8.65, 8.45, 7.688], [5.913, 5.393, 8.795], [3.692, 0.578, 9.439], [10.342, 9.735, 9.675], [9.459, 2.505, 10.951], [3.426, 3.099, 13.458], [5.864, 5.718, 10.451], [6.654, 4.528, 11.248], [3.16, 1.99, 10.071], [7.038, 2.917, 6.048], [7.697, 9.625, 9.966], [1.665, 5.462, 7.152], [1.823, 2.704, 19.429], [0.544, 6.003, 23.715], [1.907, 0.356, 17.881], [2.81, 4.46, 19.623], [8.185, 7.744, 21.707], [5.464, 0.749, 21.902], [9.909, 7.883, 17.731], [8.229, 2.492, 23.661], [3.88, 9.65, 19.958], [0.539, 2.503, 23.72], [3.037, 1.033, 19.518], [10.258, 7.619, 19.648], [8.828, 7.413, 15.972], [5.271, 4.832, 14.55], [0.537, 9.506, 23.722], [6.937, 4.244, 23.288], [3.226, 7.786, 19.38], [2.52, 7.686, 17.332], [9.424, 9.432, 20.11], [6.171, 3.966, 16.331], [3.934, 4.452, 17.904], [8.185, 4.241, 21.703], [8.229, 9.489, 23.667], [5.464, 4.249, 21.898], [1.687, 7.754, 23.293], [0.214, 0.751, 21.904], [8.289, 0.608, 19.56], [2.935, 7.76, 21.706], [1.54, 2.541, 16.191], [4.211, 6.072, 20.003], [8.185, 0.74, 21.708], [5.464, 7.752, 21.9], [9.458, 2.437, 20.063], [5.617, 2.847, 18.142], [0.212, 7.753, 21.906], [4.349, 2.499, 22.188], [6.935, 7.744, 23.291], [4.333, 2.593, 20.01], [6.465, 9.73, 12.852], [1.685, 0.754, 23.296], [8.234, 5.988, 23.662], [9.6, 2.498, 22.19], [9.333, 0.55, 17.728], [5.788, 2.497, 23.715], [2.98, 9.505, 23.666], [5.078, 6.468, 13.349], [4.176, 1.414, 17.777], [2.934, 1.11, 16.093], [5.496, 6.044, 17.71], [1.152, 9.031, 17.278], [6.584, 1.296, 16.869], [7.469, 9.31, 16.141], [8.263, 4.098, 19.594], [2.936, 4.252, 21.702], [2.985, 6.004, 23.657], [2.982, 2.507, 23.664], [9.602, 5.998, 22.189], [1.388, 8.747, 19.354], [9.636, 5.627, 15.555], [4.04, 8.34, 11.754], [9.598, 9.5, 22.193], [6.934, 0.744, 23.293], [5.083, 7.947, 18.18], [5.792, 5.997, 23.712], [4.352, 6.0, 22.184], [1.632, 6.065, 19.381], [0.214, 4.248, 21.904], [6.46, 4.697, 18.908], [6.724, 10.062, 19.09], [1.69, 4.251, 23.291], [4.348, 9.501, 22.191], [5.787, 9.497, 23.719], [2.935, 0.758, 21.709], [4.292, 5.738, 10.941], [9.927, 0.29, 14.497], [7.071, 2.311, 19.364], [5.771, 8.531, 14.466], [0.09, 8.417, 15.418], [7.3, 6.347, 16.752], [8.16, 7.649, 14.068], [0.198, 2.362, 17.967], [5.779, 9.102, 11.201], [8.328, 0.697, 16.002], [4.496, 9.967, 15.938], [8.181, 4.334, 16.003], [9.029, 3.956, 17.774], [5.014, 3.228, 13.315], [0.383, 2.458, 14.247], [9.35, 5.87, 20.062], [2.457, 5.555, 16.262], [4.604, 6.188, 15.935], [1.78, 10.08, 15.474], [5.748, 9.868, 17.436]]}, "structure_after_r2SCAN": {"cell_angstrom": [10.5, 10.5, 29.0], "elements": "O O Si O O Si O O O O Si Si O Si O O Si Si Si O Si O O O Si Si O O O O Si Si O O O O Si O O O O O Si O Si Si O Si O O O O Si O O O O O O O O Si O Si Si Si O O Si O O O O O Hf O O O O O O Hf Hf Hf Hf O Hf Hf O O O O O O O Hf O Hf O O O O O O Hf O Hf Hf O O Hf O Hf O O O O O Hf Hf Hf O O Hf O O O Hf O O O Hf Hf O O Hf O O O O Hf Hf O O O O O Ca O O O Ca Sn Sn O Sn O O Ca O Ca O O Sn", "tags": "10011100110111100111001010010100011010000001010000110001011001111111010121122121211112211111222221211221122211222122111111112222111221221211222211111111111111111111", "positions_angstrom": [[7.556, 4.677, 13.86], [4.109, 6.675, 7.407], [1.584, 4.051, 7.931], [9.19, 2.522, 15.233], [8.714, 6.027, 11.862], [2.157, 3.004, 10.638], [2.352, 7.379, 5.654], [8.678, 5.124, 7.548], [2.522, 10.084, 9.795], [8.917, 3.21, 9.622], [1.629, 8.667, 6.375], [8.011, 4.642, 12.288], [0.209, 6.995, 12.914], [1.39, 9.001, 9.514], [9.074, 0.942, 11.154], [1.655, 8.47, 8.001], [7.398, 9.168, 8.464], [1.497, 7.698, 12.269], [9.206, 9.898, 10.721], [3.48, 4.276, 14.482], [3.836, 0.393, 6.232], [2.869, 3.189, 7.463], [2.627, 6.644, 12.769], [0.127, 3.354, 7.766], [4.138, 6.736, 12.18], [7.943, 5.652, 6.184], [7.91, 9.407, 5.364], [9.228, 8.761, 11.835], [6.96, 10.434, 7.543], [1.446, 7.837, 10.645], [5.672, 6.67, 7.827], [6.789, 10.482, 5.923], [5.194, 10.15, 5.682], [5.137, 0.023, 10.061], [1.474, 9.205, 12.944], [5.534, 3.272, 6.589], [9.158, 7.352, 12.658], [0.074, 8.82, 5.887], [6.182, 8.06, 8.523], [6.534, 6.389, 6.496], [7.602, 4.289, 5.311], [2.514, 9.981, 5.98], [3.943, 3.288, 6.233], [3.181, 1.662, 13.991], [9.007, 8.393, 6.089], [0.856, 9.648, 14.372], [3.984, 0.674, 7.838], [2.973, 6.073, 6.401], [8.116, 2.613, 7.214], [3.692, 1.853, 5.478], [0.678, 2.344, 10.941], [1.848, 4.181, 9.555], [9.042, 3.619, 8.062], [3.614, 4.779, 5.579], [7.008, 1.477, 5.278], [6.528, 7.171, 10.83], [8.846, 6.849, 5.537], [2.638, 3.438, 12.132], [9.082, 3.392, 12.169], [8.65, 8.45, 7.688], [5.913, 5.393, 8.795], [3.76, 0.558, 9.443], [10.42, 9.716, 9.669], [9.561, 2.472, 10.914], [3.676, 3.066, 13.366], [5.962, 5.7, 10.442], [6.812, 4.528, 11.194], [3.264, 1.986, 10.054], [7.038, 2.917, 6.048], [7.762, 9.6, 9.956], [1.665, 5.462, 7.152], [2.244, 2.65, 19.35], [1.007, 5.946, 23.589], [2.284, 0.308, 17.784], [3.218, 4.403, 19.522], [8.647, 7.687, 21.58], [5.927, 0.692, 21.776], [10.256, 7.821, 17.631], [8.692, 2.435, 23.535], [4.286, 9.601, 19.82], [1.002, 2.446, 23.594], [3.446, 0.987, 19.404], [10.635, 7.567, 19.537], [9.132, 7.375, 15.904], [5.539, 4.782, 14.484], [1.0, 9.449, 23.596], [7.4, 4.187, 23.162], [3.615, 7.756, 19.243], [2.848, 7.665, 17.18], [9.848, 9.393, 19.985], [6.514, 3.92, 16.23], [4.33, 4.356, 17.81], [8.648, 4.184, 21.577], [8.692, 9.432, 23.541], [5.927, 4.192, 21.772], [2.149, 7.697, 23.167], [0.677, 0.694, 21.778], [8.705, 0.55, 19.445], [3.397, 7.703, 21.58], [1.925, 2.525, 16.12], [4.647, 6.033, 19.831], [8.647, 0.684, 21.582], [5.927, 7.695, 21.774], [9.888, 2.372, 19.93], [6.017, 2.786, 18.054], [0.675, 7.696, 21.78], [4.812, 2.442, 22.061], [7.398, 7.687, 23.165], [4.773, 2.522, 19.895], [6.606, 9.685, 12.822], [2.147, 0.697, 23.17], [8.697, 5.931, 23.535], [10.063, 2.441, 22.064], [9.724, 0.495, 17.584], [6.251, 2.44, 23.589], [3.443, 9.448, 23.54], [5.255, 6.443, 13.322], [4.547, 1.386, 17.662], [3.292, 1.05, 16.003], [5.842, 5.973, 17.673], [1.476, 9.0, 17.168], [6.953, 1.247, 16.762], [7.813, 9.276, 16.054], [8.685, 4.036, 19.475], [3.398, 4.195, 21.576], [3.448, 5.947, 23.53], [3.445, 2.45, 23.538], [10.065, 5.941, 22.063], [1.769, 8.685, 19.232], [9.94, 5.602, 15.432], [4.134, 8.285, 11.726], [10.061, 9.444, 22.067], [7.396, 0.687, 23.167], [5.438, 7.917, 18.042], [6.254, 5.94, 23.586], [4.815, 5.944, 22.058], [2.058, 5.998, 19.236], [0.677, 4.192, 21.778], [6.878, 4.626, 18.803], [7.128, 10.016, 18.982], [2.152, 4.194, 23.165], [4.81, 9.444, 22.065], [6.25, 9.44, 23.593], [3.398, 0.701, 21.583], [4.405, 5.674, 10.968], [10.228, 0.317, 14.38], [7.497, 2.251, 19.249], [6.042, 8.438, 14.463], [0.338, 8.445, 15.325], [7.628, 6.31, 16.7], [8.343, 7.571, 14.021], [0.61, 2.299, 17.891], [5.858, 9.084, 11.204], [8.682, 0.678, 15.884], [4.828, 9.937, 15.874], [8.513, 4.303, 15.907], [9.435, 3.905, 17.64], [5.253, 3.226, 13.168], [0.745, 2.512, 14.198], [9.788, 5.791, 19.937], [2.763, 5.49, 16.238], [4.923, 6.109, 15.898], [2.074, 10.071, 15.367], [6.132, 9.823, 17.34]]}, "run_times": ["melt and quench of 2 cells with the learned potential PET-MAD, 64 runs (164 atoms): 2,916 to 5,098 s each on 4 vCPUs (AMD EPYC, Intel Xeon).", "r²SCAN relaxation, 128 runs (164 atoms): 119 to 1,020 s each on 16 vCPUs (AMD EPYC, Intel Xeon).", "HSE06 single point, 2 runs (164 atoms): 821 to 843 s each on 16 vCPUs (Intel Xeon)."]}